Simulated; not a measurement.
{"formula": "Na2MnZr2S6", "space_group": "C2/m", "property": "orbital make-up of the electronic states", "method": {"name": "r²SCAN, with Löwdin's projections of the states", "program": "our DFT code", "known_error": "In our tests on 61 crystals, our DFT code and VASP agreed within 0.05 eV on a centre and 1 point on a share nine times in ten, but another choice of orbitals often changes a share by 10 to 60% of itself, and typically moves a centre by 0.1 eV, or by 0.3 for an early metal's d and 0.7 for a metal's p."}, "notes": ["Our DFT code projects the states on free atoms' orbitals, made orthogonal by Löwdin's method, and our own script averages over energy, so counts and shares are approximate.", "A shell's centre is the mean energy of the middle 80% of its filled states, over all its element's atoms, and its marks are the means around their 10% and 90% points. Its count includes its share of the bonds, so a formally empty shell has one too.", "Energies are from the valence-band top, and states are counted down to −12 eV, or −17 for Zr 4d and S 3p. A shell may have gaps between its marks, so its centre is a mean and needn't be a level. Weight in a distant band can pull a mark far out, and the centre too.", "The shares of the highest filled and the lowest empty state are means over any states that are degenerate with them. Those within 0.3 eV can differ, since a flatter band nearby can outweigh that state.", "The rest of the states lies in shells that aren't named, such as most elements' outer s, or in no orbital, as between the atoms. Most metals' empty p shells aren't projected on, so their neighbours' counts and shares take in part of that weight.", "The remaining notes are on the crystal's structure and ground state.", "r²SCAN can choose the wrong magnetic order, or give one to a crystal that really has none."], "caution": "The crystal's structure or ground state is in some doubt; see the notes after the results.", "values": {"filled_shells": {"Mn 3d": {"electrons_per_atom": 5.3, "centre_eV": -2.6, "lower_mark_eV": -3.9, "upper_mark_eV": -0.6}, "Zr 4d": {"electrons_per_atom": 2.6, "centre_eV": null, "lower_mark_eV": null, "upper_mark_eV": -2.0}, "S 3p": {"electrons_per_atom": 4.9, "centre_eV": -2.71, "lower_mark_eV": -4.2, "upper_mark_eV": -1.1}}, "shares_within_0.3_eV_of_the_valence_band_top_percent": {"S 3p": 58, "Mn 3d": 31, "Zr 4d": 7, "the rest": 3}, "shares_within_0.3_eV_of_the_conduction_band_bottom_percent": {"Zr 4d": 66, "S 3p": 15, "Mn 3d": 8, "the rest": 11}, "shares_of_the_highest_filled_state_percent": {"S 3p": 60, "Mn 3d": 31, "Zr 4d": 7, "the rest": 2}, "shares_of_the_lowest_empty_state_percent": {"Zr 4d": 65, "S 3p": 15, "Mn 3d": 7, "the rest": 12}}, "structure": {"cell": {"a": 6.418, "b": 11.214, "c": 7.015, "beta": 107.5}, "sites": [["Na", "4g", 0, 0.1642, 0], ["Mn", "2c", 0, 0, 0.5], ["Zr", "4h", 0, 0.3337, 0.5], ["S", "4i", 0.2647, 0, 0.2865], ["S", "8j", 0.2398, 0.1705, 0.7157]], "relaxed_in": "r²SCAN", "starting_structure": "a calculated one from the Alexandria database"}, "ground_state": {"method": "r²SCAN", "program": "our DFT code", "energy_above_hull_meV_per_atom": 1, "magnetic_order": "antiferromagnetic"}, "notes_on_the_results": {"notes": ["Part of Zr 4d lies far down, among the s bands, which pull its lower mark down to −10.5 eV, and can pull its centre too, which comes out at −3.86 eV, so neither is given as a value.", "The remaining notes are on the crystal's structure and ground state.", "Without a U, the gap in r²SCAN of a compound with moments on an open d shell can be several times too narrow."]}, "run_times": {"this_property": ["Our DFT code, r²SCAN single point with density of states (22 atoms, 48 k-points, 432-point k-mesh for the density of states, spin-polarised): 3.7 min on 16 vCPUs (Intel Xeon)."]}}